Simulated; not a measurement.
{"formula": "CoAl", "space_group": "Pm-3m", "property": "the elastic constants, and the bulk, shear and Young's moduli", "method": {"name": "small strains, starting from the crystal as relaxed in vdW-DF-cx", "program": "VASP 6.6.1", "run_in": "vdW-DF-cx", "as_run": ["VASP strained the relaxed crystal, in vdW-DF-cx."], "in_general": "The cell is strained slightly along each independent direction, its atoms are relaxed, and the elastic constants are read from the stresses, in the ground state's own method and magnetic order. The moduli are Hill's means for a dense polycrystal at 0 K. They say how a perfect crystal gives at first, and nothing of when it yields or breaks. Our DFT code, VASP or ABINIT gives the forces and stresses, and our own scripts fit the constants to them. Outside our DFT code they also relax the atoms, and they correct VASP's stress for its cutoff."}, "notes": ["VASP strained the relaxed crystal, in vdW-DF-cx."], "values": {"bulk_modulus_in_GPa": 191, "shear_modulus_in_GPa": 126, "Young's_modulus_in_GPa": 311}, "structure": {"cell": {"a": 2.83}, "sites": [["Co", "1a", 0, 0, 0], ["Al", "1b", 0.5, 0.5, 0.5]], "relaxed_in": "vdW-DF-cx", "starting_structure": "a calculated one from the Open Quantum Materials Database"}, "notes_on_the_results": {"notes": ["Elastic constants in GPa (atoms relaxed under strains of about 2%): C₁₁ = 322, C₁₂ = 126, C₄₄ = 150.", "A polycrystal, by Hill's mean: bulk modulus 191 GPa, shear modulus 126 GPa, Young's modulus 311 GPa, Poisson's ratio 0.23."]}, "run_times": {"this_calculation": ["The learned potential PET-OMat, finite-difference Hessian to precondition DFT's relaxation, 2 runs (2 atoms): 1 s each on 4 vCPUs (AMD EPYC).", "VASP, vdW-DF-cx relaxation in a fixed cell for the elastic constants, 2 runs (2 atoms, 29×29×29 k-mesh, 1 step): 1.7 to 2.5 min each on 16 vCPUs.", "Together these used 69 vCPU-minutes."]}}